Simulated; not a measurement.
{"formula": "MnPd2Ag", "space_group": "I4/mmm", "property": "magnetic ground state among collinear orders", "method": {"name": "r²SCAN", "program": "dft", "known_error": "On metals of V to Ni other than oxides and halides in our tests, it told rightly whether a magnet has a net moment or is an antiferromagnet in 82 of 96, made strong magnets' net moments 14% too large on average, and gave moments to 13 of 22 that have no magnetic order. Its competing phases and elements may have used any of our builds. Put on one zero, their energies agreed within 0.13 meV per atom in nine of ten, but about one magnetic run in fifty ended in another state."}, "notes": ["The moments are spins alone, and a site's is that within a sphere whose radius is about 0.4 of its atom's shortest bond.", "Plain r²SCAN's moments in the antiferromagnetic metals that we tested were about right where the measured ones are large, but 1 to 2 μB too high where those are about 2 μB or less. Plain r²SCAN also gives moments, small or large, to many metals that have no magnetic order."], "caution": "Some of these results are doubtful; see the notes after them.", "structure": {"cell": {"a": 4.1, "c": 7.382}, "sites": [["Mn", "2a", 0, 0, 0], ["Pd", "4d", 0, 0.5, 0.25], ["Ag", "2b", 0, 0, 0.5]], "relaxed_in": "r²SCAN", "starting_structure": "a calculated one from the Alexandria database"}, "values": {"magnetic_order": "antiferromagnetic", "kind_of_order_is_decided_in_this_method": true, "net_moment_μB_per_formula_unit": 0.0, "site_moments_μB": {"Mn": [4.27, -4.27]}, "list_of_orders_from_another_structure_or_filling": [{"order": "parallel spins", "energy_meV_per_magnetic_atom": 0}, {"order": "spins opposed in 1/4 of the Mn–Mn pairs at 4.45 Å and half at 6.29 Å", "energy_meV_per_magnetic_atom": 0.8}, {"order": "the ground state's order (spins opposed in 2/3 of the Mn–Mn pairs at 4.45 Å and none at 6.29 Å)", "energy_meV_per_magnetic_atom": 18.2}, {"order": "spins opposed in half of the Mn–Mn pairs at 4.45 Å and all at 6.29 Å", "energy_meV_per_magnetic_atom": 22}]}, "ground_state": {"method": "r²SCAN", "program": "dft", "energy_above_hull_meV_per_atom": 45}, "notes_on_the_results": {"notes": ["By their coarse meshes of k-points, the list's energies can be several meV off.", "The runs in the list of orders had another structure, spin state or filling of the orbitals than the ground state, so their energies don't measure the coupling of its spins.", "The crystal's relaxation began in space group Fm-3m with 4 atoms in the primitive cell, and didn't keep that symmetry.", "Spins are parallel out to 4.10 Å, and opposed in all of the Mn–Mn pairs at 4.69 Å and in none at 5.80 Å. The spins form alternating (001) layers, 3.7 Å apart. In the usual cubic axes of the undistorted crystal, they are (100) layers.", "This is the lowest state found from five collinear starts. The list's distances and energies, per Mn, are from rougher runs with fewer k-points, on the structure to which parallel spins first relaxed. With the two compared states relaxed and with the full k-points, this state lies 35 meV per Mn below parallel spins. The list leaves out further states, from +25 up.", "This order ends lower than in the list, after a relaxation that strains the crystal by up to 16.0%.", "Parallel spins gain 24 meV per Mn by a distortion that changes the crystal's symmetry, to which an opposed order led, and the comparison allows for that."]}}